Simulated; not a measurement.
{"formula": "Cu3Mn3Se8", "space_group": "R-3m", "property": "magnetocrystalline anisotropy and orbital moments", "method": {"name": "r²SCAN with spin–orbit coupling, in the projected form, by second variation, summed by tetrahedra, without the spins' canting", "program": "dft", "known_error": "On 20 ferromagnetic metals in our tests, given their measured structures and orders, it had the measured easy direction for 16 and the anisotropy constant within a factor of two for 10, but another order can reverse its sign. r²SCAN has no unique form for spins that can tilt. On 60 random magnets with small cells, in the DFT code but with smearing, older PAW data and coarser k-meshes, the spin–orbit part in its multicollinear form, which we trust less, differed from the projected form's by a median of 21%, and had the other sign for 6."}, "notes": ["The anisotropy field is 2K/M, the magnetic hardness is √(K/μ₀M²), and the bound on the energy product is for a coercivity as large as that field.", "The anisotropy is for 0 K, and includes the dipolar energy. We haven't tested the orbital moments against measurements.", "An element's sites are numbered as they come in the structure.", "The remaining notes are on the crystal's structure and ground state.", "Without a U, r²SCAN can turn an insulating sulfide or selenide with moments into a metal, as r²SCAN did GaV₄S₈ in our tests, though most such metals had no gap in HSE06 either.", "r²SCAN can give a metal moments that are too large, or that the real one lacks, and can choose the wrong order."], "structure": {"cell": {"a": 7.332, "c": 18.035}, "sites": [["Cu", "3a", 0, 0, 0], ["Cu", "6c", 0, 0, 0.3784], ["Mn", "9d", 0.5, 0, 0.5], ["Se", "6c", 0, 0, 0.2448], ["Se", "18h", 0.1563, 0.8437, 0.0865]], "relaxed_in": "r²SCAN", "starting_structure": "a calculated one from the Alexandria database"}, "values": {"anisotropy_constant_MJ_per_m3": 0.38, "anisotropy_energy_meV_per_magnetic_atom": 0.22, "easy_axis": "c", "direction_is_clear_of_the_k_point_error": true, "anisotropy_field_T": 2.5, "magnetic_hardness_parameter": 1.84, "bound_on_the_energy_product_kJ_per_m3": 28, "spin_magnetisation_T": 0.37, "orbital_moments_μB": {"spins along c": {"Cu1": 0.015, "Cu2": 0.01, "Mn": 0.023, "Se1": 0.016, "Se2": 0.01}, "spins along a": {"Cu1": 0.014, "Cu2": 0.008, "Mn": 0.024, "Se1": 0.013, "Se2": 0.014}}}, "ground_state": {"method": "r²SCAN", "program": "dft", "energy_above_hull_meV_per_atom": 27, "magnetic_order": "ferromagnetic"}, "notes_on_the_results": {"notes": ["Spin–orbit coupling is added to the collinear state by second variation. In r²SCAN the spin moments within atomic spheres are Cu1 −0.22, Cu2 −0.16, Mn 3.56, Se1 −0.14, Se2 −0.15 μB.", "The easy axis is c. Spins at right angles to it, along a, cost 0.219 meV per magnetic atom more, so K = 0.376 MJ/m³, to within about 0.050 from the k-points and how they are summed.", "In meV per magnetic atom, the energy along a less that along c is made of +0.201 from spin–orbit coupling in second variation with smearing, +0.058 from removing the smearing and −0.040 from the dipolar fields between the atoms (without a sample's shape). Half the change in each element's spin–orbit energy is Cu +0.021, Mn +0.036, Se +0.135. That splits what two elements cause together equally between them, and would add up to the first part if second order were exact.", "Orbital moments are means over a site's atoms, projected on orthogonalised (Löwdin) atomic orbitals, in second variation, and positive where parallel to the atom's spin.", "The dipolar part is summed over the spin density of the run without spin–orbit coupling. It leaves out each atom's field on itself, taking an atom to be all the points that lie nearest to it. With touching spheres as the atoms, it would be −0.039 meV per magnetic atom, in place of −0.040.", "In its projected form, r²SCAN sees the spin density only along the direction that is being tested, so a tilt of the spins away from that direction has no exchange field. Symmetry lets the spins cant when they lie along some of these directions. The projected form leaves out the energy of that canting, which can exceed the whole anisotropy, and reverse its sign.", "The finest k-mesh has 3,375 points. The directions' energies are summed on it by tetrahedra, which have no smearing but converge more slowly with the k-mesh. The density, the spin and orbital moments and the elements' shares have a Gaussian smearing of 0.1 eV. The PAW data and the cutoff, of 528 eV, are the defaults of the DFT code."]}, "run_times": {"this_property": ["r²SCAN single point (14 atoms, 5×5×5 k-mesh, spin-polarised): 47 s on 4 vCPUs (Intel Xeon).", "NumPy and SciPy, dipolar sum over the spin density: 16 s on 4 vCPUs (Intel Xeon).", "r²SCAN single point with force-theorem magnetic anisotropy, continued from the converged state, 2 runs (14 atoms, 5×5×5 k-mesh, spin-polarised): 5.5 min (10×10×10 k-mesh for the non-self-consistent bands) and 10 min (15×15×15 k-mesh for the non-self-consistent bands) on 4 vCPUs (Intel Xeon).", "Together these used 68 vCPU-minutes."]}}